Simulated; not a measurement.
{"formula": "HgAuUTe3", "space_group": "Cmcm", "property": "orbital make-up of the electronic states", "method": {"name": "r²SCAN+rVV10, with Löwdin's projections of the states", "program": "our DFT code", "known_error": "In our tests on 61 crystals, our DFT code and VASP agreed within 0.05 eV on a centre and 1 point on a share nine times in ten, but another choice of orbitals often changes a share by 10 to 60% of itself, and typically moves a centre by 0.1 eV, or by 0.3 for an early metal's d and 0.7 for a metal's p."}, "notes": ["Our DFT code projects the states on free atoms' orbitals, made orthogonal by Löwdin's method, and our own script averages over energy, so counts and shares are approximate.", "A shell's centre is the mean energy of the middle 80% of its filled states, over all its element's atoms, and its marks are the means around their 10% and 90% points. Its count includes its share of the bonds, so a formally empty shell has one too.", "Energies are from the Fermi level, and states are counted down to −12 eV, or −17 for Hg 5d, U 6d, Te 5s and Te 5p. A shell may have gaps between its marks, so its centre is a mean and needn't be a level. Weight in a distant band can pull a mark far out, and the centre too.", "In reality the 5f states of U are much changed by spin–orbit coupling and by correlation, which are left out, so their figures are only a rough guide.", "Densities of states are of both spins, and are converged to about 5%, except beside narrow peaks and in dips. Those at the Fermi level are averaged over about 0.1 eV, so beside a steep edge they take in its tail.", "The rest of the states lies in shells that aren't named, such as most elements' outer s, or in no orbital, as between the atoms. Most metals' empty p shells aren't projected on, so their neighbours' counts and shares take in part of that weight.", "The d shell of U is wide enough to take in part of the neighbours' states, so its weight in the filled states and at the Fermi level can be too high.", "These states are calculated without spin–orbit coupling, which would split Au 5d, Hg 5d and Te 5p.", "The remaining notes are on the crystal's structure and ground state.", "A partly filled 5f shell has several states in r²SCAN, and a calculation can end in one that is up to 0.1 eV per atom above the lowest, with another gap and another ranking of the magnetic orders. In our tests, r²SCAN's volumes for metals with moments on uranium ran from 4% too small to 7% too large.", "DFT can miss strong correlation in the 5f bands of uranium, so the real states at the Fermi level may be quite different.", "r²SCAN+rVV10 can give a metal moments that are too large, or that the real one lacks, and can choose the wrong order."], "caution": "The crystal's structure or ground state is in some doubt; see the notes after the results.", "values": {"filled_shells": {"Hg 5d": {"electrons_per_atom": 10.0, "centre_eV": -6.37, "lower_mark_eV": -6.6, "upper_mark_eV": -6.0}, "Au 5d": {"electrons_per_atom": 9.6, "centre_eV": -4.56, "lower_mark_eV": -5.4, "upper_mark_eV": -2.5}, "U 6d": {"electrons_per_atom": 2.7, "centre_eV": null, "lower_mark_eV": null, "upper_mark_eV": -0.9}, "U 5f": {"electrons_per_atom": 3.0, "centre_eV": -0.68, "lower_mark_eV": -2.0, "upper_mark_eV": -0.3}, "Te 5s": {"electrons_per_atom": 1.8, "centre_eV": -11.11, "lower_mark_eV": -11.8, "upper_mark_eV": -7.2}, "Te 5p": {"electrons_per_atom": 4.3, "centre_eV": -2.6, "lower_mark_eV": -5.4, "upper_mark_eV": -0.8}}, "states_at_the_fermi_level_per_eV_per_atom": 0.31, "mean_states_per_eV_per_atom_in_ranges_from_the_fermi_level": {"−1.5 to 0 eV": 0.89, "−0.3 to 0 eV": 0.43, "0 to 0.3 eV": 0.4, "0 to 1.5 eV": 0.57}, "shares_at_the_fermi_level_percent": {"U 5f": 32, "Te 5p": 32, "U 6d": 9, "Au 5d": 5, "Te 5s": 1, "the rest": 20}, "states_at_the_fermi_level_per_eV_per_atom_of_its_element": {"Hg 5d": 0.007, "Au 5d": 0.09, "U 6d": 0.16, "U 5f": 0.6, "Te 5s": 0.008, "Te 5p": 0.2}}, "structure": {"cell": {"a": 4.151, "b": 15.183, "c": 11.051}, "sites": [["Hg", "4c", 0, 0.2509, 0.25], ["Au", "4c", 0, 0.5286, 0.25], ["U", "4a", 0, 0, 0], ["Te", "4c", 0, 0.9055, 0.25], ["Te", "8f", 0, 0.3571, 0.5593]], "relaxed_in": "r²SCAN+rVV10", "starting_structure": "a calculated one from the Alexandria database"}, "ground_state": {"method": "r²SCAN+rVV10", "program": "our DFT code", "energy_above_hull_meV_per_atom": 89, "magnetic_order": "ferromagnetic", "kind_of_order_is_decided_in_this_method": false}, "notes_on_the_results": {"notes": ["Part of U 6d lies far down, among the s bands, which pull its lower mark down to −10.4 eV, and can pull its centre too, which comes out at −3.41 eV, so neither is given as a value.", "Within 1.5 eV of the Fermi level the density of states, per eV and atom and averaged over about 0.1 eV, is highest (1.42) at the upper end of that range. Within 1.5 eV of the Fermi level it is lowest (0.31) at the Fermi level.", "The remaining notes are on the crystal's structure and ground state.", "The ground state's moments on uranium are the spins alone, without the orbital moments that spin–orbit coupling brings. The real moments on uranium, and their order, may be quite different, and in many such metals they vanish.", "The magnetic order is undecided, since the lowest states are too close to rank with confidence."]}, "run_times": {"this_property": ["Our DFT code, r²SCAN+rVV10 single point with density of states (12 atoms, 324 k-points, 1,536-point k-mesh for the density of states, spin-polarised): 6.8 min on 16 vCPUs (Intel Xeon)."]}}